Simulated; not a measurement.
{"formula": "Mn5FeO12", "space_group": "C2/m", "property": "band gap", "method": {"name": "HSE06, without phonons or spin–orbit coupling", "program": "dft", "known_error": "In our tests on 44 magnetic insulators of 3d metals, HSE06 missed the measured gap, mostly an edge of absorption, by 0.7 eV on average, and was usually too wide."}, "notes": ["Whether the gap is direct is left open, since the calculated cell is nearly 3 copies of a smaller one, whose bands it folds together.", "Excitations within a partly filled d shell can absorb light far below this gap.", "The remaining notes are on the crystal's structure and ground state.", "r²SCAN+U+rVV10 can choose the wrong magnetic order, or give one to a crystal that really has none."], "structure": {"cell": {"a": 4.956, "b": 8.557, "c": 8.971, "beta": 79.42}, "sites": [["Mn", "2a", 0, 0, 0], ["Mn", "4g", 0, 0.3333, 0], ["Mn", "4h", 0, 0.1666, 0.5], ["Fe", "2d", 0, 0.5, 0.5], ["O", "4i", 0.1308, 0, 0.607], ["O", "4i", 0.2973, 0, 0.1075], ["O", "8j", 0.2026, 0.1667, 0.8924], ["O", "8j", 0.1306, 0.3349, 0.6073]], "relaxed_in": "r²SCAN+U+rVV10 (U = 1.7 eV on Mn and 2.5 eV on Fe)", "starting_structure": "a calculated one from the Materials Project"}, "values": {"band_gap_eV": 2.97, "gap_type": null, "least_direct_gap_eV": null, "sizes_of_the_largest_moments_within_atomic_spheres_μB": {"Mn": 2.69, "Fe": 1.95}}, "ground_state": {"method": "r²SCAN+U+rVV10", "program": "dft", "energy_above_hull_meV_per_atom": 122, "band_gap_eV": 1.77, "magnetic_order": "ferromagnetic"}, "run_times": {"this_property": ["HSE06 single point with band energies (18 atoms, 45 k-points, bands at 9 k-points, spin-polarised): 50 s on 16 vCPUs (AMD EPYC)."]}}